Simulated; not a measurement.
{"material": "amorphous B₂Hf₂O₇ on 4H-SiC", "family": "amorphous insulators on GaN and silicon carbide", "design": {"channel": "4H-SiC", "host": "Hf", "guest": "B", "share": 0.5, "nitrogen": 0}, "what": "one cell of amorphous B₂Hf₂O₇", "formula": "Hf20B20O70", "method": "Quenched from the melt with the learned potential PET-MAD, which also gave the vibrations, and relaxed with its cell in r²SCAN (our DFT code). The gap with vibrations is from one snapshot, so its difference from the gap at rest is noisy. A gap is at Γ. It passes over one filled level for every 20 anions, and up to as many empty ones that are spread over fewer than ten atoms. The optical permittivity is from r²SCAN in VASP.", "check_against_measurements": {"summary": "Barriers for holes were compared with 18 photoemission values from three groups, mostly of simple oxides on GaN. A change of insulator within one group's values was 0.63 eV off, against 1.03 eV for predicting no change, but among the metal oxides alone it was hardly better than predicting no change. Barriers for electrons failed the same check (1.6 eV off, no better than no change), and oxynitrides, the interface's own dipole and the other properties are unchecked.", "properties": {"barrier for holes": {"bar": "missed, with an error in a change of 0.63 eV, where 0.5 was allowed and predicting no change gives 1.03", "least_change_taken_as_resolved": "0.65 eV"}}, "failed": {"barrier for electrons": "an error in a change of 1.63 eV, against a bar of 0.50 and 1.60 for predicting no change"}}, "known_limit": "Against 12 measured cases on GaN and SiC, ten of this method's conduction edges were within about 0.8 eV, as often high as low. MgO's was about 3 eV too low, and that of an oxide of Al and Ti 1.5 eV too high. So a change in the barrier for electrons between insulators was no better than predicting none.", "caveats": ["By our own rule, a cell is partly crystallised if its cations' strongest Bragg peak is over half a perfect crystal's. Glassy ones have 0.15 to 0.4 of it, and some lie between.", "The hybrid's gaps of these glasses can miss those of real films by about 2 eV either way. Silica's is 9.9 eV against a measured 8.9 (Afanas'ev and Stesmans, 2000), and MgO's barriers on GaN are 2.3 eV for holes and 0.1 for electrons, against a measured 1.2 and 2.8 (Supardan and colleagues, 2019)."], "quench_ps": 14.1, "partly_crystallised": false, "density_g_cm3": 5.694, "optical_permittivity_zz": 3.015, "gap_ev": {"r2scan": 5.216, "hse06": 6.394, "dielectric_dependent_pbe0": 7.987, "dielectric_dependent_pbe0_with_vibrations": 7.64}, "cations": {"B": {"anions_around": 3.0, "median_bond_angstrom": 1.369}, "Hf": {"anions_around": 6.2, "median_bond_angstrom": 2.109}}, "largest_force_left_ev_angstrom": 0.035, "structure_from_learned_potential": {"lattice_angstrom": [[11.283, 0.0, 0.0], [0.0, 11.283, 0.0], [0.0, 0.0, 11.283]], "sites_fractional": [["O", 0.5922, 0.6014, 0.819], ["O", 0.7227, 0.6955, 0.0742], ["O", 0.7639, 0.4942, 0.1835], ["O", 0.5925, 0.0402, 0.9924], ["O", 0.3727, 0.0078, 0.5981], ["B", 0.6567, 0.0112, 0.8962], ["O", 0.9506, 0.7297, 0.0239], ["O", 0.1783, 0.912, 0.0617], ["O", 0.1476, 0.9415, 0.8008], ["Hf", 0.3487, 0.8251, 0.9952], ["O", 0.8118, 0.1146, 0.241], ["B", 0.7786, 0.9747, 0.4805], ["O", 0.4893, 0.7708, 0.098], ["O", 0.8227, 0.8198, 0.6721], ["B", 0.8434, 0.325, 0.4106], ["O", 0.2803, 0.7592, 0.6522], ["B", 0.8635, 0.1176, 0.3486], ["Hf", 0.6848, 0.7605, 0.758], ["B", 0.9246, 0.743, 0.9048], ["Hf", 0.2551, 0.6291, 0.5454], ["B", 0.7093, 0.7817, 0.3864], ["O", 0.9621, 0.2245, 0.7622], ["O", 0.7486, 0.309, 0.6602], ["B", 0.2067, 0.8181, 0.3378], ["O", 0.13, 0.3929, 0.2819], ["O", 0.6819, 0.226, 0.1238], ["O", 0.1457, 0.2022, 0.6485], ["O", 0.5786, 0.4796, 0.5939], ["O", 0.1228, 0.0144, 0.4974], ["O", 0.8692, 0.012, 0.4071], ["O", 0.8831, 0.4274, 0.4586], ["B", 0.483, 0.6321, 0.8706], ["O", 0.2709, 0.6935, 0.1087], ["O", 0.4233, 0.5745, 0.4779], ["O", 0.304, 0.8951, 0.3229], ["O", 0.3669, 0.4735, 0.2972], ["Hf", 0.2536, 0.2741, 0.9577], ["Hf", 0.6827, 0.4373, 0.7631], ["Hf", 0.1059, 0.7534, 0.1085], ["O", 0.5386, 0.0279, 0.2566], ["Hf", 0.2486, 0.3709, 0.6698], ["O", 0.5503, 0.4985, 0.124], ["O", 0.7393, 0.6615, 0.3878], ["O", 0.1125, 0.8504, 0.2657], ["O", 0.9658, 0.6686, 0.6266], ["Hf", 0.2652, 0.119, 0.5189], ["O", 0.9937, 0.8111, 0.8332], ["B", 0.0379, 0.1666, 0.6869], ["Hf", 0.6382, 0.6412, 0.2068], ["O", 0.1584, 0.3778, 0.8339], ["O", 0.9912, 0.4965, 0.007], ["O", 0.2894, 0.176, 0.1223], ["O", 0.2856, 0.4029, 0.0928], ["Hf", 0.4071, 0.8647, 0.6962], ["B", 0.465, 0.5157, 0.5813], ["O", 0.6377, 0.8094, 0.2931], ["Hf", 0.8003, 0.1477, 0.6929], ["Hf", 0.9863, 0.3838, 0.877], ["B", 0.0972, 0.4953, 0.2494], ["O", 0.2611, 0.1466, 0.3406], ["O", 0.0704, 0.599, 0.218], ["O", 0.3769, 0.5118, 0.6626], ["Hf", 0.7221, 0.5037, 0.4751], ["Hf", 0.47, 0.8709, 0.2459], ["O", 0.4445, 0.7486, 0.8535], ["Hf", 0.2998, 0.3065, 0.2557], ["O", 0.2237, 0.118, 0.8822], ["O", 0.6561, 0.897, 0.8557], ["O", 0.0721, 0.2597, 0.0078], ["Hf", 0.3808, 0.5512, 0.1158], ["B", 0.0086, 0.1901, 0.0838], ["O", 0.1811, 0.7597, 0.9138], ["O", 0.5763, 0.4977, 0.3536], ["B", 0.4541, 0.5503, 0.3521], ["O", 0.9545, 0.488, 0.7366], ["O", 0.5557, 0.7937, 0.643], ["O", 0.4447, 0.2444, 0.9756], ["B", 0.9277, 0.7856, 0.6279], ["B", 0.2398, 0.008, 0.8479], ["Hf", 0.497, 0.1221, 0.1129], ["B", 0.7941, 0.1818, 0.1427], ["B", 0.1127, 0.8349, 0.8493], ["B", 0.4649, 0.2915, 0.8656], ["O", 0.7801, 0.566, 0.6447], ["O", 0.1588, 0.4936, 0.5835], ["O", 0.7233, 0.3332, 0.3778], ["O", 0.3617, 0.3042, 0.8028], ["B", 0.905, 0.5729, 0.6714], ["O", 0.0036, 0.8628, 0.5723], ["O", 0.9038, 0.2204, 0.4024], ["Hf", 0.2093, 0.0266, 0.1959], ["O", 0.417, 0.5616, 0.9406], ["O", 0.4768, 0.2725, 0.2305], ["O", 0.8294, 0.6801, 0.8655], ["O", 0.3498, 0.9506, 0.8554], ["B", 0.0344, 0.9781, 0.5661], ["O", 0.7227, 0.094, 0.8345], ["O", 0.2102, 0.7196, 0.4033], ["O", 0.0564, 0.1119, 0.1612], ["O", 0.7907, 0.4332, 0.9045], ["Hf", 0.8295, 0.5621, 0.025], ["O", 0.5686, 0.3288, 0.8258], ["O", 0.8859, 0.2098, 0.0697], ["Hf", 0.6295, 0.3686, 0.2218], ["O", 0.4571, 0.6563, 0.2802], ["O", 0.3806, 0.9701, 0.1115], ["O", 0.3225, 0.2857, 0.5342], ["O", 0.7425, 0.86, 0.4673], ["O", 0.9781, 0.0657, 0.6415], ["O", 0.7357, 0.0476, 0.5649]]}, "structure_after_r2scan": {"lattice_angstrom": [[11.486, 0.113, -0.023], [0.113, 10.974, -0.019], [-0.023, -0.019, 11.351]], "sites_fractional": [["O", 0.5938, 0.5993, 0.825], ["O", 0.7229, 0.7021, 0.0854], ["O", 0.7658, 0.49, 0.1853], ["O", 0.5823, 0.0346, 0.9777], ["O", 0.3844, 0.0177, 0.6012], ["B", 0.6388, 0.0096, 0.8769], ["O", 0.945, 0.7408, 0.0252], ["O", 0.1738, 0.9138, 0.0595], ["O", 0.1382, 0.9479, 0.8065], ["Hf", 0.3379, 0.8172, 0.9883], ["O", 0.8213, 0.1072, 0.2279], ["B", 0.784, 0.9784, 0.4753], ["O", 0.4768, 0.7518, 0.0931], ["O", 0.8199, 0.8305, 0.674], ["B", 0.8455, 0.3203, 0.4085], ["O", 0.2942, 0.778, 0.6511], ["B", 0.8705, 0.1124, 0.3355], ["Hf", 0.6826, 0.7551, 0.7444], ["B", 0.9173, 0.7525, 0.9071], ["Hf", 0.2652, 0.6402, 0.5527], ["B", 0.7044, 0.7818, 0.3902], ["O", 0.9687, 0.2202, 0.7699], ["O", 0.7537, 0.3032, 0.669], ["B", 0.2099, 0.8165, 0.3366], ["O", 0.1379, 0.3974, 0.2892], ["O", 0.6919, 0.2252, 0.1143], ["O", 0.1479, 0.2053, 0.6514], ["O", 0.5786, 0.4724, 0.5985], ["O", 0.1335, 0.0056, 0.5046], ["O", 0.872, 0.0067, 0.3986], ["O", 0.8776, 0.4218, 0.4672], ["B", 0.4832, 0.6264, 0.8724], ["O", 0.2626, 0.6887, 0.107], ["O", 0.4275, 0.5739, 0.4808], ["O", 0.3069, 0.8914, 0.3196], ["O", 0.3728, 0.4729, 0.3006], ["Hf", 0.2553, 0.2827, 0.96], ["Hf", 0.6844, 0.4332, 0.7712], ["Hf", 0.1011, 0.7539, 0.1081], ["O", 0.5372, 0.0212, 0.2442], ["Hf", 0.2483, 0.3776, 0.6745], ["O", 0.5554, 0.4941, 0.1289], ["O", 0.736, 0.658, 0.3951], ["O", 0.117, 0.8527, 0.2655], ["O", 0.9548, 0.6677, 0.6291], ["Hf", 0.2679, 0.1207, 0.5203], ["O", 0.9871, 0.8159, 0.8336], ["B", 0.0431, 0.1678, 0.6891], ["Hf", 0.6435, 0.6348, 0.213], ["O", 0.1569, 0.3867, 0.8369], ["O", 0.9902, 0.5052, 0.0069], ["O", 0.2922, 0.1748, 0.1213], ["O", 0.2882, 0.408, 0.0979], ["Hf", 0.4276, 0.8727, 0.6999], ["B", 0.4679, 0.5153, 0.5851], ["O", 0.6324, 0.8082, 0.2979], ["Hf", 0.8104, 0.1393, 0.6984], ["Hf", 0.9884, 0.3849, 0.8804], ["B", 0.0978, 0.4999, 0.2562], ["O", 0.2636, 0.1457, 0.3413], ["O", 0.0609, 0.603, 0.2225], ["O", 0.3809, 0.5161, 0.6654], ["Hf", 0.716, 0.497, 0.4805], ["Hf", 0.4663, 0.8613, 0.24], ["O", 0.4367, 0.7413, 0.85], ["Hf", 0.3051, 0.3079, 0.2566], ["O", 0.2253, 0.1248, 0.8819], ["O", 0.6058, 0.9089, 0.8089], ["O", 0.0781, 0.2664, 0.0122], ["Hf", 0.3891, 0.5565, 0.1201], ["B", 0.0142, 0.1943, 0.0842], ["O", 0.1719, 0.7565, 0.9121], ["O", 0.5771, 0.4901, 0.358], ["B", 0.4581, 0.5479, 0.3571], ["O", 0.9437, 0.4834, 0.738], ["O", 0.5549, 0.7679, 0.6299], ["O", 0.4435, 0.2496, 0.9763], ["B", 0.9226, 0.7892, 0.6293], ["B", 0.234, 0.0101, 0.8478], ["Hf", 0.4886, 0.1142, 0.1039], ["B", 0.8026, 0.1799, 0.1323], ["B", 0.1043, 0.8376, 0.8504], ["B", 0.464, 0.2967, 0.8671], ["O", 0.7712, 0.5713, 0.6517], ["O", 0.1628, 0.512, 0.5984], ["O", 0.7267, 0.3257, 0.3771], ["O", 0.3619, 0.3132, 0.8056], ["B", 0.8958, 0.5725, 0.6743], ["O", 0.0007, 0.861, 0.5718], ["O", 0.9116, 0.2188, 0.3856], ["Hf", 0.2108, 0.0264, 0.1954], ["O", 0.4222, 0.5537, 0.9443], ["O", 0.4798, 0.2662, 0.2256], ["O", 0.8202, 0.6923, 0.871], ["O", 0.3403, 0.9471, 0.8532], ["B", 0.0403, 0.9757, 0.5665], ["O", 0.7282, 0.0781, 0.834], ["O", 0.2139, 0.7172, 0.404], ["O", 0.0604, 0.1178, 0.1656], ["O", 0.7916, 0.4343, 0.9108], ["Hf", 0.8292, 0.5668, 0.0294], ["O", 0.5684, 0.3252, 0.8272], ["O", 0.894, 0.2116, 0.0624], ["Hf", 0.6313, 0.3572, 0.2223], ["O", 0.4619, 0.6568, 0.2847], ["O", 0.3769, 0.9613, 0.1059], ["O", 0.3175, 0.2926, 0.5351], ["O", 0.7394, 0.8646, 0.4671], ["O", 0.984, 0.0689, 0.6365], ["O", 0.7476, 0.0579, 0.5589]]}, "run_times": ["r²SCAN and HSE06 on the channel's crystal in our DFT code (8 atoms): 8 s on 16 vCPUs (Intel Xeon).", "melt, quench and vibrations of the glass with PET-MAD, 6 runs (110 atoms): 899 to 1,088 s each on 4 vCPUs (Intel Xeon).", "r²SCAN relaxation of the glass in our DFT code, 6 runs (110 atoms): 247 to 1,365 s each on 16 vCPUs (AMD EPYC, Intel Xeon).", "levels of the glass in our DFT code, once with HSE06 and twice with dielectric-dependent PBE0, 6 runs (110 atoms): 320 to 625 s each on 16 vCPUs (AMD EPYC, Intel Xeon).", "melt and quench of the insulator on the channel with PET-MAD, 10 runs (279 atoms): 681 to 1,818 s each on 16 vCPUs (AMD EPYC, Intel Xeon).", "r²SCAN relaxation of the stack in our DFT code, 10 runs (375 atoms): 219 to 516 s each on 16 vCPUs (AMD EPYC)."]}